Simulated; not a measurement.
{"material": "amorphous Al₇₇B₁₈Si₅ oxide", "family": "silicate glasses and oxynitrides", "design": {"base": "Al", "second": "B", "second_percent": 18, "third": "Si", "third_percent": 5, "fourth": null, "fourth_percent": 0, "nitrogen": 0}, "nominal_atomic_percent": {"Al": 30.5, "B": 7.13, "O": 60.4, "Si": 1.98}, "method": "One cell of this glass, which learned potentials quenched from the melt and DFT then relaxed. One cell's values scatter about the glass's. Springs kept the hot anions from pairing. So fast a quench leaves more disorder than a real glass has, and the composition may really crystallise or unmix. VASP then calculated the cells in r²SCAN+rVV10 at one k-point, without spin. A cell counts as relaxed if no force is over 0.15 eV/Å. A learned potential proposes how the ions follow a strain or a field, and directions in which it slides are pinned. That can leave one cell's modulus a fifth too high. The moduli are Voigt's averages, an upper bound. Neighbours are counted within 1.32 times the cation's usual distance to its three nearest anions, and their means are over the cations. The mean bond length averages each kind of bond's median. The formation energy is from the elements' crystals and molecules, whose runs had their own cutoff and k-meshes, with no correction. The electrons' responses are plain r²SCAN's. The spectrum is of independent electrons on a finer mesh, with the empty bands raised by HSE06's shift. Tauc's line is fitted where α is 30,000 to 200,000 per cm, and no gap is given where it ends well below the cells' lowest transitions. The index is at 633 nm, from ε∞ in a finite field, with that spectrum's dispersion.", "check_against_measurements": {"summary": "Against measurements on dense films and bulk glasses of oxides and oxynitrides, this method's mean error, and its root-mean-square error in a change, were: density 1% low and 5% (45 cases); Young's modulus 18% low and 21% (29 cases); index 1% high and 3% (34 cases); dielectric constant κ 3% low and 37% (76 cases); Tauc gap 13% low and 23% (31 cases, and 1 with no value). Over amorphous materials of all sorts, they were 1% high and 2% for 50 bond lengths, and 1% high and 13% for 53 coordination numbers. No formation energy or thermal conductivity was compared.", "properties": {"density": {"bar": "met", "least_change_taken_as_resolved": "12%"}, "Young's modulus": {"bar": "missed, with an error in a change of 21% (23% among films), against a bar of 11% and 64% for predicting no change", "least_change_taken_as_resolved": "26%"}, "refractive index": {"bar": "missed, with an error in a change of 4.1% among films, against a bar of 3.5% and 19% for predicting no change", "least_change_taken_as_resolved": "7%"}, "dielectric constant κ": {"bar": "missed, with an error in a change of 37% (45% among films), against a bar of 15% and 90% for predicting no change", "least_change_taken_as_resolved": "57%"}, "Tauc gap": {"bar": "missed, with an error in a change of 23%, against a bar of 9% and 39% for predicting no change", "least_change_taken_as_resolved": "26%"}, "mean bond length": {"bar": "missed, with an error in a change of 2.7% among films, against a bar of 2% and 22% for predicting no change", "least_change_taken_as_resolved": "4%"}, "mean coordination number": {"bar": "missed, with an error in a change of 13% (15% among films), against a bar of 10% and 69% for predicting no change", "least_change_taken_as_resolved": "17%"}}}, "atoms_in_the_cell": {"Al": 30, "B": 8, "O": 61, "Si": 2}, "density_g_per_cm3": 2.884, "youngs_modulus_gpa": 127.398, "mean_coordination": 4.275, "mean_bond_length_angstrom": 1.737, "formation_energy_ev_per_atom": -3.044, "static_dielectric_constant": 7.38, "refractive_index": 1.629, "tauc_gap_ev": 5.914, "bulk_modulus_gpa": 104.127, "shear_modulus_gpa": 49.147, "electronic_dielectric_constant": 2.618, "hse06_gap_between_levels_at_gamma_ev": 5.213, "failures": [], "structure_from_the_learned_potential": {"cubic_cell_side_angstrom": 10.346, "positions_angstrom": {"Al": [[9.227, 9.811, 8.361], [0.823, 1.08, 3.683], [7.185, 7.967, 7.064], [1.358, 4.622, 0.4], [2.143, 2.354, 6.09], [5.805, 2.981, 2.002], [5.061, 0.551, 3.324], [10.231, 7.462, 6.671], [2.976, 2.856, 2.737], [2.702, 7.083, 0.216], [8.442, 0.335, 5.836], [3.788, 5.467, 8.695], [1.255, 1.72, 9.252], [8.107, 0.591, 3.251], [3.715, 0.927, 8.626], [3.827, 5.616, 2.536], [4.737, 6.878, 5.358], [3.331, 9.894, 5.844], [7.664, 8.004, 4.452], [6.185, 9.341, 9.599], [3.651, 0.142, 0.961], [9.868, 4.349, 5.659], [8.785, 0.629, 0.35], [9.934, 6.899, 9.694], [6.922, 6.429, 9.999], [4.042, 8.298, 7.743], [8.264, 5.049, 8.17], [0.848, 4.482, 7.858], [8.037, 8.176, 1.7], [5.195, 7.878, 2.21]], "B": [[0.069, 7.728, 3.175], [4.853, 2.981, 7.29], [1.611, 9.229, 1.87], [0.78, 10.015, 6.274], [7.304, 3.085, 6.443], [0.248, 2.991, 1.804], [5.24, 4.006, 9.729], [3.256, 4.861, 6.346]], "O": [[4.714, 9.552, 2.233], [9.952, 8.132, 8.415], [8.159, 2.199, 0.401], [10.175, 0.608, 9.56], [9.561, 0.697, 4.365], [3.306, 9.852, 7.642], [2.199, 1.722, 7.775], [0.615, 3.264, 6.498], [2.101, 5.356, 2.623], [5.482, 3.072, 0.273], [0.932, 3.466, 9.374], [2.449, 5.053, 7.571], [2.956, 5.139, 10.288], [6.125, 3.558, 6.839], [4.816, 0.007, 9.925], [0.873, 7.11, 4.083], [3.374, 7.24, 8.922], [10.113, 1.88, 2.345], [6.553, 1.514, 2.917], [8.555, 7.026, 0.436], [2.003, 2.401, 4.148], [4.566, 6.734, 3.649], [7.235, 4.068, 2.021], [0.562, 8.398, 2.099], [8.683, 7.63, 5.913], [0.045, 4.585, 4.046], [9.888, 5.419, 8.72], [4.357, 0.453, 4.849], [6.35, 7.471, 5.576], [4.403, 3.963, 2.707], [6.791, 7.794, 2.89], [1.697, 0.452, 5.538], [5.445, 5.419, 9.769], [2.476, 8.928, 0.84], [3.672, 3.409, 6.287], [4.5, 3.774, 8.562], [0.992, 6.478, 0.27], [1.607, 3.172, 1.576], [1.022, 8.709, 6.223], [2.563, 5.23, 5.112], [2.651, 1.12, 10.147], [8.453, 9.972, 1.791], [0.199, 5.761, 6.459], [7.88, 9.892, 9.63], [5.755, 8.469, 8.114], [1.787, 0.016, 2.596], [7.869, 9.645, 7.171], [8.344, 4.146, 6.624], [4.049, 6.88, 1.334], [4.073, 1.576, 2.161], [4.398, 5.716, 6.639], [4.9, 1.654, 7.586], [6.316, 7.989, 0.468], [7.794, 4.635, 9.848], [7.742, 1.937, 5.96], [7.467, 6.601, 8.254], [3.754, 8.18, 5.97], [7.483, 9.819, 4.499], [10.065, 0.26, 6.904], [9.064, 7.697, 3.222], [9.857, 4.027, 1.206]], "Si": [[1.365, 5.542, 4.063], [8.222, 3.734, 0.809]]}}, "structure_relaxed_by_dft": {"cubic_cell_side_angstrom": 10.354, "positions_angstrom": {"Al": [[9.235, 9.814, 8.372], [0.824, 1.075, 3.697], [7.195, 7.975, 7.063], [1.36, 4.624, 0.399], [2.139, 2.349, 6.093], [5.813, 2.99, 2.013], [5.063, 0.55, 3.325], [10.239, 7.463, 6.669], [2.979, 2.85, 2.74], [2.711, 7.083, 0.22], [8.444, 0.327, 5.844], [3.79, 5.472, 8.698], [1.257, 1.716, 9.257], [8.117, 0.595, 3.257], [3.713, 0.919, 8.632], [3.831, 5.622, 2.542], [4.744, 6.88, 5.36], [3.327, 9.895, 5.851], [7.67, 8.01, 4.447], [6.191, 9.352, 9.602], [3.656, 0.142, 0.96], [9.871, 4.343, 5.661], [8.789, 0.636, 0.344], [9.95, 6.907, 9.708], [6.925, 6.449, 9.998], [4.048, 8.296, 7.746], [8.28, 5.062, 8.179], [0.84, 4.483, 7.868], [8.036, 8.192, 1.696], [5.199, 7.884, 2.215]], "B": [[0.066, 7.73, 3.18], [4.848, 2.981, 7.288], [1.615, 9.236, 1.867], [0.78, 10.019, 6.286], [7.308, 3.08, 6.449], [0.249, 3.006, 1.826], [5.25, 4.015, 9.737], [3.255, 4.868, 6.355]], "O": [[4.716, 9.561, 2.234], [9.961, 8.133, 8.42], [8.186, 2.216, 0.395], [10.183, 0.606, 9.564], [9.573, 0.68, 4.375], [3.311, 9.851, 7.649], [2.202, 1.715, 7.778], [0.618, 3.267, 6.505], [2.103, 5.381, 2.621], [5.495, 3.088, 0.285], [0.938, 3.463, 9.382], [2.442, 5.054, 7.581], [2.962, 5.14, 10.291], [6.12, 3.556, 6.82], [4.818, 0.004, 9.93], [0.862, 7.112, 4.098], [3.373, 7.245, 8.928], [10.117, 1.897, 2.373], [6.558, 1.518, 2.92], [8.568, 7.047, 0.434], [2.006, 2.403, 4.153], [4.575, 6.739, 3.652], [7.251, 4.073, 2.04], [0.575, 8.392, 2.103], [8.698, 7.655, 5.905], [0.047, 4.585, 4.047], [9.903, 5.42, 8.744], [4.342, 0.445, 4.844], [6.359, 7.47, 5.577], [4.402, 3.964, 2.713], [6.795, 7.798, 2.887], [1.697, 0.453, 5.542], [5.455, 5.433, 9.766], [2.487, 8.936, 0.837], [3.669, 3.41, 6.29], [4.511, 3.78, 8.565], [1.003, 6.485, 0.267], [1.612, 3.183, 1.585], [1.031, 8.711, 6.239], [2.567, 5.245, 5.117], [2.65, 1.112, 10.153], [8.454, 9.989, 1.787], [0.183, 5.756, 6.472], [7.881, 9.912, 9.634], [5.759, 8.465, 8.122], [1.78, 0.018, 2.597], [7.873, 9.648, 7.183], [8.352, 4.142, 6.645], [4.06, 6.885, 1.334], [4.076, 1.573, 2.158], [4.402, 5.728, 6.657], [4.895, 1.651, 7.592], [6.326, 8.007, 0.464], [7.803, 4.657, 9.862], [7.762, 1.936, 5.966], [7.487, 6.618, 8.258], [3.767, 8.186, 5.97], [7.483, 9.827, 4.497], [10.069, 0.252, 6.916], [9.067, 7.716, 3.22], [9.869, 4.047, 1.215]], "Si": [[1.367, 5.549, 4.066], [8.234, 3.752, 0.814]]}}, "run_times": ["melt and quench on the learned potential PET-MAD-S 1.6 (with VASP's single points, to correct its pressure), 6 runs (101 atoms): 5,115 to 7,862 s each on 4 vCPUs (AMD EPYC, Intel Xeon).", "r²SCAN+rVV10 relaxation in VASP, 6 runs (101 atoms): 239 to 658 s each on 16 vCPUs (AMD EPYC, Intel Xeon).", "r²SCAN response to a field in VASP, 4 runs (101 atoms): 446 to 848 s each on 16 vCPUs (AMD EPYC, Intel Xeon).", "r²SCAN+rVV10 force constants in VASP, 4 runs (101 atoms): 342 to 526 s each on 16 vCPUs (AMD EPYC, Intel Xeon).", "r²SCAN+rVV10 elastic constants in VASP, 6 runs (101 atoms): 420 to 846 s each on 16 vCPUs (AMD EPYC, Intel Xeon).", "HSE06 levels in VASP, 4 runs (101 atoms): 81 to 123 s each on 16 vCPUs (AMD EPYC, Intel Xeon).", "r²SCAN optical spectrum in VASP, 4 runs (101 atoms): 201 to 590 s each on 16 vCPUs (AMD EPYC, Intel Xeon)."]}